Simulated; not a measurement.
{"formula": "CaY5S6", "space_group": "C2/m", "property": "orbital make-up of the electronic states", "method": {"name": "r²SCAN, with Löwdin's projections of the states", "program": "our DFT code", "known_error": "In our tests on 61 crystals, our DFT code and VASP agreed within 0.05 eV on a centre and 1 point on a share nine times in ten, but another choice of orbitals often changes a share by 10 to 60% of itself, and typically moves a centre by 0.1 eV, or by 0.3 for an early metal's d and 0.7 for a metal's p."}, "notes": ["Our DFT code projects the states on free atoms' orbitals, made orthogonal by Löwdin's method, and our own script averages over energy, so counts and shares are approximate.", "A shell's centre is the mean energy of the middle 80% of its filled states, over all its element's atoms, and its marks are the means around their 10% and 90% points. Its count includes its share of the bonds, so a formally empty shell has one too.", "Energies are from the Fermi level, and states are counted down to −17 eV. A shell may have gaps between its marks, so its centre is a mean and needn't be a level. Weight in a distant band can pull a mark far out, and the centre too.", "Densities of states are of both spins, and are converged to about 5%, except beside narrow peaks and in dips. Those at the Fermi level are averaged over about 0.1 eV, so beside a steep edge they take in its tail.", "The rest of the states lies in shells that aren't named, such as most elements' outer s, or in no orbital, as between the atoms. Most metals' empty p shells aren't projected on, so their neighbours' counts and shares take in part of that weight.", "The empty d shell of Ca is projected on for the shares, and not for the counts.", "The d shells of Ca and Y are wide enough to take in part of the neighbours' states, so their weight in the filled states and at the Fermi level can be too high."], "values": {"filled_shells": {"Y 4d": {"electrons_per_atom": 2.2, "centre_eV": null, "lower_mark_eV": null, "upper_mark_eV": -0.3}, "S 3p": {"electrons_per_atom": 4.8, "centre_eV": -5.45, "lower_mark_eV": -6.6, "upper_mark_eV": -4.6}}, "states_at_the_fermi_level_per_eV_per_atom": 0.38, "mean_states_per_eV_per_atom_in_ranges_from_the_fermi_level": {"−1.5 to 0 eV": 0.25, "−0.3 to 0 eV": 0.35, "0 to 0.3 eV": 0.4, "0 to 1.5 eV": 0.54}, "shares_at_the_fermi_level_percent": {"Y 4d": 78, "S 3p": 8, "Ca 3d": 5, "the rest": 8}, "states_at_the_fermi_level_per_eV_per_atom_of_its_element": {"Ca 3d": 0.24, "Y 4d": 0.71, "S 3p": 0.064}}, "structure": {"cell": {"a": 6.779, "b": 11.772, "c": 6.794, "beta": 109.51}, "sites": [["Ca", "2a", 0, 0, 0], ["Y", "2d", 0, 0.5, 0.5], ["Y", "4g", 0, 0.3332, 0], ["Y", "4h", 0, 0.1649, 0.5], ["S", "4i", 0.2506, 0, 0.7516], ["S", "8j", 0.2493, 0.3332, 0.7484]], "relaxed_in": "r²SCAN", "starting_structure": "a calculated one from the Alexandria database"}, "ground_state": {"method": "r²SCAN", "program": "our DFT code", "energy_above_hull_meV_per_atom": 8, "magnetic_order": "none"}, "notes_on_the_results": {"notes": ["Part of Y 4d lies far down, among the s bands, which pull its lower mark down to −11.7 eV, and can pull its centre too, which comes out at −4.19 eV, so neither is given as a value.", "Within 1.5 eV of the Fermi level the density of states, per eV and atom and averaged over about 0.1 eV, is highest (0.78) at the upper end of that range. Within 1.5 eV of the Fermi level it is lowest (0.12) at the lower end of that range."]}, "run_times": {"this_property": ["Our DFT code, r²SCAN single point with density of states, 2 runs (12 atoms, 294 k-points, 1,440-point k-mesh for the density of states): 43 to 46 s each on 16 vCPUs (AMD EPYC).", "Of these, the runs added for the analysis of the shells (methods run: r²SCAN) used 11 vCPU-minutes.", "Of these, the runs added for the analysis of the Fermi level (methods run: r²SCAN) used 12 vCPU-minutes.", "A calculation may also rest on runs that weren't added for it."]}}